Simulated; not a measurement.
{"formula": "Pd2Ge", "space_group": "P-62m", "property": "relaxed structure and ground state", "method": {"name": "PBE", "program": "dft", "in_general": "The crystal is relaxed with density functional theory in a plane-wave PAW code, using PBE, a GGA functional, with spin. DFT starts from a learned potential's guess (PET-MAD or PET-OMat) where that lies near the starting structure, and from the starting structure too where the guess goes far. A few collinear magnetic orders are tried wherever a moment survives, and the relaxation keeps the starting symmetry unless such an order lowers it. All this is at 0 K, for perfectly ordered crystals, without zero-point energy, spin–orbit coupling, a Hubbard U or long-range dispersion forces."}, "values": {"volume_Å3_per_atom": 15.43, "density_g_per_cm3": 10.24, "formation_energy_eV_per_atom": -0.533, "band_gap_eV": 0.0, "magnetic_order": "none"}, "structure": {"cell": {"a": 6.762, "c": 3.506}, "sites": [["Pd", "3f", 0.3919, 0, 0], ["Pd", "3g", 0.7314, 0, 0.5], ["Ge", "1a", 0, 0, 0], ["Ge", "2d", "1/3", "2/3", 0.5]], "relaxed_in": "PBE", "starting_structure": "a calculated one from the Materials Project", "before_relaxation": {"space_group": "P-62m", "cell": {"a": 6.693, "c": 3.498}, "sites": [["Pd", "3f", 0.3936, 0, 0], ["Pd", "3g", 0.7334, 0, 0.5], ["Ge", "1a", 0, 0, 0], ["Ge", "2d", "1/3", "2/3", 0.5]]}}, "notes_on_the_results": {"notes": ["Relaxed Pd₂Ge: space group P-62m, 9 atoms in the primitive cell, 15.43 Å³ per atom, 10.24 g/cm³", "Neighbours: Pd1 has 5 Ge (1 at 2.65 and 4 at 2.72 Å) and 6 Pd (2 at 2.89 and 4 at 2.93 Å). Pd2 has 4 Ge (2 at 2.50 and 2 at 2.52 Å) and 6 Pd (2 at 2.89 and 4 at 2.93 Å). Ge1 has 9 Pd (6 at 2.52 and 3 at 2.65 Å) [tricapped trigonal prism]. Ge2 has 9 Pd (3 at 2.50 and 6 at 2.72 Å). The shortest Ge–Ge distance is 3.51 Å.", "Formation energy: −0.533 eV per atom, from fcc Pd (space group Fm-3m) and Ge (space group Fd-3m).", "Magnetism: no moments. No lower state came from starting with parallel spins.", "Band gap (PBE): none, so it is a metal. Its electrons could fill whole bands, but these overlap the next by at least 1.83 eV. The density of states at the Fermi level, averaged over about 0.1 eV, is 0.23 per eV per atom."]}, "run_times": {"this_calculation": ["PBE single point, 5 runs (9 atoms): from 8 s (112 k-points, spin-polarised) to 19 s (896 k-points) on 4 vCPUs (Intel Xeon), summing to 68 s.", "PBE relaxation (9 atoms, 396 k-points, 8 steps): 34 s on 4 vCPUs (Intel Xeon).", "PBE relaxation (9 atoms, 896 k-points, 6 steps): 17 s on 16 vCPUs (AMD EPYC).", "PBE single point with band energies (9 atoms, 396 k-points, bands at 158 k-points): 22 s on 4 vCPUs (Intel Xeon).", "Together these used 13 vCPU-minutes."]}}